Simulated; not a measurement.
{"formula": "Lu3TaO7", "space_group": "C222_1", "property": "spin–orbit splittings at the band edges", "method": {"name": "r²SCAN with spin–orbit coupling", "program": "dft", "known_error": "In our tests on 11 semiconductors with no atom heavier than tellurium, r²SCAN's split-off energies were typically 5% under the measured ones (in Carrier and Wei, arXiv:cond-mat/0403409), while its gaps are usually too narrow, and its spin splittings have had only one test against measurement (Sakano et al., arXiv:1205.3005)."}, "notes": ["The bands, and so the gap, were made self-consistent with spin–orbit coupling, with no atom moved.", "r²SCAN puts lutetium's filled 4f level too high, so it may form the valence top here or mix into it, where a real crystal's doesn't.", "Coordinates of k are in the reciprocal axes of the conventional cell.", "The remaining notes are on the crystal's structure and ground state.", "In a wide-gap oxide of Ti, V, Nb, Ta, Mo or W, the gap in r²SCAN is typically 0 to 15% below the measured edge of absorption, by our tests.", "With spin–orbit coupling a gap in r²SCAN is usually too narrow, so it needn't be nearer the real one than the gap without."], "values": {"r²SCAN_gap_without_the_coupling_eV": 3.82, "r²SCAN_gap_with_the_coupling_eV": 3.69, "valence_top_at": "zone-boundary point k = (0, 1, 0)", "conduction_bottom_at": "near k = (0, 0, 0.02)", "valence_spin_splitting_meV": 0, "valence_spin_splitting_coefficient_α_eV_Å": 0.05, "conduction_split_off_energy_eV": 0.26, "conduction_spin_splitting_meV": 6, "conduction_spin_splitting_coefficient_α_eV_Å": 0.17}, "structure": {"cell": {"a": 7.437, "b": 10.325, "c": 7.306}, "sites": [["Lu", "4a", 0.0393, 0, 0], ["Lu", "8c", 0.2321, 0.2675, 0.7595], ["Ta", "4a", 0.5028, 0, 0], ["O", "4b", 0, 0.1291, 0.25], ["O", "4b", 0, 0.5727, 0.25], ["O", "4b", 0, 0.8596, 0.25], ["O", "8c", 0.1794, 0.3698, 0.0477], ["O", "8c", 0.2075, 0.3763, 0.475]], "relaxed_in": "r²SCAN", "starting_structure": "a calculated one from the Materials Project"}, "ground_state": {"method": "r²SCAN", "program": "dft", "energy_above_hull_meV_per_atom": 14, "magnetic_order": "none"}, "notes_on_the_results": {"notes": ["Without the coupling, the conduction edge at Γ has three levels within 229 meV. With it, the second pair of levels there lies 108 meV higher than the first, and the third 357 meV higher. That fits one threefold level which the crystal field has split, with a split-off energy of 256 meV, though the levels' orbitals weren't examined.", "Without the coupling, the valence edge isn't a threefold level that lies clear of the other bands, so it gets no split-off energy.", "Spins at the valence edge: the band's two branches lie within 1 meV of each other. Near the zone-boundary point k = (0, 1, 0) they part by 2αk, with a linear coefficient α of 0.05 eV Å along [0 1 0], under 0.05 along [0 0 1], and next to nothing at right angles to both. The spins keep mostly to one axis, along [0 1 0]. Their component along it makes up 91% of their squared length, with each direction of k weighted by its splitting squared. Rashba's pattern makes up 0% of the spins' squared length, with the same weights.", "Spins at the conduction edge: the band's two branches lie 6.1 meV apart. The edge lies 0.018 Å⁻¹ from Γ, where time reversal makes them meet, and 1.4 meV lower than the band there. Near Γ they part by 2αk, with a linear coefficient α of 0.17 eV Å along [0 0 1], 0.11 along [0 1 0], and next to nothing at right angles to both. The spins point towards the point or away from it, in a radial pattern. Their component along any one axis makes up at most 82% of their squared length, with each direction of k weighted by its splitting squared. But the spin–orbit field that splits the branches keeps less to one axis than the spins do, since they follow it more fully along some axes than along others. The field's share, which is the largest α² over the sum of α² along α's three principal axes, is 72%, and counts as the overall share. Rashba's pattern makes up 0% of the spins' squared length, with the same weights.", "The remaining notes are on the crystal's structure and ground state.", "Another structure of this formula, one built by analogy with a form of Er₃TaO₇, in space group P-1, lies 6 meV per atom below the crystal."]}, "run_times": {"this_property": ["r²SCAN+SOC single point with band energies (22 atoms, 36 k-points, with a search for the band edges over many further k-points): 76 s on 16 vCPUs (AMD EPYC)."]}}